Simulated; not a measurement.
{"formula": "Ba2MgSi2O7", "space_group": "C2/c", "property": "surface energy and band edges", "of": {"face": "(1 1 0)", "termination": "O, with O at 0.12 Å and Si at 0.93 Å beneath it as cut"}, "method": {"name": "r²SCAN on a slab, with HSE06 for the band edges that are marked so", "program": "dft", "known_error": "In our tests on ten faces, ionisation energies were on average 0.4 eV off in HSE06 and 0.8 in r²SCAN, and up to 1.1 and 1.7 too low (MgO), and seven faces' affinities 0.3 and 0.4 eV off on average, and up to 0.9 and 1.2; the surface energy is untested."}, "notes": ["The band edges are the crystal's own, and leave out the face's states in the gap.", "The cut breaks 10.6 Ba–O (2.70 to 2.88 Å) and 3.5 Mg–O (1.96 Å) bonds per nm², for the two new faces together.", "The slab is bare and stoichiometric. A learned potential (PET-OMat) chose its cut and starting positions, from which r²SCAN relaxed it, with its middle held. A reconstruction may have been missed.", "The remaining notes are on the crystal's structure and ground state.", "The gap in r²SCAN is typically 20 to 30% too narrow, by our tests."], "caution": "Some of these results are doubtful; see the notes after them.", "structure": {"cell": {"a": 8.429, "b": 10.739, "c": 8.463, "beta": 110.77}, "sites": [["Ba", "8f", 0.2264, 0.0437, 0.4742], ["Mg", "4e", 0, 0.7417, 0.25], ["Si", "8f", 0.1145, 0.2835, 0.1367], ["O", "4e", 0, 0.3343, 0.25], ["O", "8f", 0.0291, 0.3523, 0.9551], ["O", "8f", 0.1105, 0.1337, 0.132], ["O", "8f", 0.1983, 0.1567, 0.7673]], "relaxed_in": "r²SCAN", "starting_structure": "a calculated one from the Materials Project", "slab": {"atoms": 72, "thickness_A": 19.1, "surface_cell": {"a": 6.83, "b": 8.46, "gamma": 102.6}}}, "values": {"surface_energy_J_per_m2": 0.78, "ionisation_energy_eV": 6.43, "electron_affinity_eV": 1.2, "ionisation_energy_hse06_eV": 7.21, "electron_affinity_hse06_eV": 0.95, "gap_at_face_eV": 4.4, "filled_surface_states_above_valence_top_eV": 0.53, "empty_surface_states_below_conduction_bottom_eV": 0.31, "tensile_surface_stress_averaged_over_directions_N_per_m": 0.6, "outer_atoms_move_out_from_slab_middle_A": {"O": -0.37}}, "ground_state": {"method": "r²SCAN", "program": "dft", "energy_above_hull_meV_per_atom": 0, "magnetic_order": "none"}, "notes_on_the_results": {"notes": ["Relaxing moves O atoms by up to 1.0 Å, so the values are of a face that has rearranged, and may no longer end as it was cut."]}, "run_times": {"this_property": ["The learned potential PET-OMat, first guess at the structure, which DFT may not use (24 atoms): 10 s on 4 vCPUs (AMD EPYC).", "The learned potential PET-OMat, screening and relaxations of candidate slabs, 3 runs (at most 128 atoms): from 3.2 min (1 face) to 16 min (13 faces) on 16 vCPUs (AMD EPYC), summing to 24 min.", "r²SCAN relaxation in a fixed cell, 8 runs (cell with vacuum): from 21 s (48 atoms, 6 k-points, 7 steps) to 44 s (72 atoms, 9 k-points, 8 steps) on 16 vCPUs (AMD EPYC), summing to 3.6 min.", "r²SCAN single point, 11 runs (cell with vacuum): from 10 s (48 atoms, 4 k-points) to 28 s (72 atoms, 9 k-points) on 16 vCPUs (AMD EPYC), summing to 3.2 min.", "r²SCAN single point, 4 runs: from 10 s (24 atoms, 36 k-points) to 27 s (48 atoms, 4 k-points, cell with vacuum) on 4 vCPUs (AMD EPYC), summing to 72 s.", "r²SCAN single point with band energies, 4 runs (72 atoms, 9 k-points, bands at 20 k-points, cell with vacuum): 54 to 58 s each on 16 vCPUs (AMD EPYC), summing to 3.7 min.", "r²SCAN single point with band energies, 2 runs (24 atoms, bands at 1 k-point): 10 s (18 k-points) and 12 s (3×3×3 k-mesh) on 4 vCPUs (AMD EPYC).", "HSE06 single point with band energies (24 atoms, 18 k-points, bands at 1 k-point): 21 s on 16 vCPUs (AMD EPYC).", "HSE06 single point, 4 runs (48 atoms, 4 k-points, cell with vacuum): 36 to 48 s each on 16 vCPUs (AMD EPYC), summing to 2.8 min.", "Together these used 10 vCPU-hours.", "These runs were for 4 cuts of its faces together."]}}